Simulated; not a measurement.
{"formula": "RbOs2O6", "space_group": "Fd-3m", "property": "surface energy and work function", "of": {"face": "(1 1 1)", "terminations": ["2.5 O (out of 3 O), with Rb at 0.33 Å beneath it as cut", "0.5 O (out of 3 O), with 3 O at 1.41 Å and 3 Os at 1.80 Å beneath it as cut"]}, "method": {"name": "r²SCAN on a slab", "program": "dft"}, "notes": ["The cut shares one plane's atoms unevenly between the two sides, and a face that ends in a whole plane can have very different values.", "The cut breaks 23.7 Rb–O (3.04 to 3.64 Å) and 6.8 Os–O (1.90 to 1.92 Å) bonds per nm², for the two new faces together.", "The slab's two sides differ, so its energy and stress are their means, and any pair of numbers is in the order of the terminations.", "The slab is bare and stoichiometric. A learned potential (PET-OMat) chose its cut and starting positions, from which r²SCAN relaxed it, with its middle held.", "The values leave out spin–orbit coupling.", "The remaining notes are on the crystal's structure and ground state.", "Without a U, r²SCAN can turn an insulating oxide or halide with moments into a metal.", "The magnetic orders were compared without spin–orbit coupling, which is strong on Os, and can change which is lowest.", "r²SCAN can give a metal moments that are too large, or that the real one lacks, and can choose the wrong order."], "caution": "Some of these results are doubtful; see the notes after them.", "structure": {"origin_choice": 2, "cell": {"a": 10.113}, "sites": [["Rb", "8a", 0.125, 0.125, 0.125], ["Os", "16d", 0.5, 0.5, 0.5], ["O", "48f", 0.434, 0.125, 0.125]], "relaxed_in": "r²SCAN", "starting_structure": "a measured one from the Crystallography Open Database", "slab": {"atoms": 72, "thickness_A": 11.7, "surface_cell": {"a": 7.15, "b": 12.38, "gamma": 90.0}}}, "values": {"mean_surface_energy_J_per_m2": null, "work_function_eV": null}, "ground_state": {"method": "r²SCAN", "program": "dft", "energy_above_hull_meV_per_atom": 0, "magnetic_order": "antiferromagnetic"}, "notes_on_the_results": {"notes": ["More than 3.5 Å below the face, neighbouring atoms move 0.5 Å against each other as the slab relaxes, so it may no longer be a piece of this crystal. So its figures are unreliable, and none is given as a value.", "The remaining notes are on the crystal's structure and ground state.", "In its magnetic order, a distortion shifts atoms by up to 0.08 Å, which is averaged out in the structure that is given.", "Spin–orbit coupling takes the ground state's density of states at the Fermi level from 0.25 to 0.33 per eV per atom."], "on_the_method": {"known_error": "None applies, since it gives no value."}}, "run_times": {"this_property": ["The learned potential PET-OMat, first guess at the structure, which DFT may not use (36 atoms): 10 s on 4 vCPUs (AMD EPYC).", "The learned potential PET-OMat, screening and relaxations of candidate slabs, 4 runs: from 2.4 min (at most 96 atoms, 1 face) to 6.3 min (at most 163 atoms, 3 faces) on 16 vCPUs, summing to 15 min.", "r²SCAN relaxation in a fixed cell, 6 runs (spin-polarised, cell with vacuum): from 14 min (72 atoms, 18 k-points, 15 steps) to 63 min (108 atoms, 12 k-points, 20 steps) on 16 vCPUs, summing to 2.7 h.", "r²SCAN single point, 9 runs (spin-polarised): from 1.7 min (36 atoms, 448 k-points) to 19 min (108 atoms, 30 k-points, cell with vacuum) on 16 vCPUs (Intel Xeon), summing to 90 min.", "Together these used 71 vCPU-hours.", "These runs were for 6 cuts of its faces together."]}}